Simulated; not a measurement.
{"property": "binding of a point defect to a dislocation", "host": "SiC", "host_structure": "zinc-blende", "dislocation": "30° Shockley partial", "burgers_vector": "1/6⟨112⟩, 1.78 Å long", "line": "⟨110⟩", "glide_plane": "{111}", "core": "C core", "form": "glide set, with its core atoms paired along the line", "defect": "P in place of C", "series": ["Substitutes for C, and its vacancy, at the 30° Shockley partial (C core) in 3C-SiC, by defect", "P in place of C at the dislocations of 3C-SiC, by dislocation"], "definition": "The defect's energy in the perfect crystal less that at its best place found at the core, each over the same cell without it, so that a positive value means attraction. The defect is defined by the atoms added and removed, and may take any shape. The main value has the Fermi level at the middle of each method's own gap, and on each side the charge that HSE06 makes stable there, among those found. The cores' own bands keep their filling.", "cell": "A periodic cell of 576 atoms, 12.3 Å long along the line, has two straight dislocations of opposite sign, joined by a ribbon of intrinsic stacking fault. Each lies 15 Å from the nearest other, and the cell was strained to cancel its mean stress, except along the line. The two cores are chemically unlike. One dislocation takes the defect.", "method": "Plane-wave PAW DFT in our DFT code, at 0 K, with no vibrations or spin–orbit coupling. Every run has a cutoff of 330 eV (the middle of its fade, and below the program's default for many elements) and Gaussian smearing of 0.01 eV. r²SCAN relaxed the structures, at its own lattice. The values in HSE06 and a dielectric-dependent r²SCAN hybrid (15.3% exact exchange, which is 1/ε∞ in r²SCAN) are single points on those. Each supercell's energy follows our DFT code's search for lower electronic states, magnetic ones included. The reference is a perfect supercell of 576 atoms with the same length along the line. Forces are under 0.02 eV/Å, at the k-point (¼, ¼, ¼). Charged cells have Kumagai and Oba's correction, with r²SCAN's static permittivity (a mean of 9.8), and the two cells are aligned by the potential at the atoms farthest from the cores. A charge counts only where our own test finds its carriers bound to the defect, and not spread through the cell or along a core. A carrier that only a hybrid's own relaxation would trap is missed.", "search": "At the core the learned potential PET-MAD made 62 relaxations, from unlike sites and from random leaps. At each charge of the main search another learned potential relaxed 40 starts. DFT relaxed 15 structures: the lowest of those and some sites picked for their strain or bonding, and at other charges its own lowest and some with a bond opened. The perfect crystal was searched likewise, with 3 in DFT.", "known_errors": "This kind of calculation missed its small check against measurements. In Si, r²SCAN binds neutral O 44% and neutral B 90% more strongly than measured, and neutral Au 53% more weakly, though measurements average over sites. A weaker check of sites, mostly against images of nitride alloys, passed with 9 of 10: in eight cases in GaN, AlN and diamond (four from one experiment) r²SCAN puts the solute on the observed side of the core, as its size alone would, and in GaN it picks the dislocation that gathers more Al, but not the one that gathers more Mg. Binding energies in other hosts, and the charge levels, are unchecked. In 15 repeats, a cell with 1.8 times the atoms changed r²SCAN's binding by 0.025 eV (3%) on average, and by up to 0.08 eV (20%) for a charged dopant in GaAs. In 5, a longer line changed it by 0.016 eV (1%) on average. In 29 random cases, two searches from different seeds, one twice as wide and neither with exchanges of atoms, gave main values within 0.05 eV in 25. For a vacancy and an interstitial in SiC they differed by 0.6 and 0.7 eV (19 and 66%). In 6 cases the energy at some charge differed by over 0.1 eV, so the other charges and the levels are less sure. On 67 bindings in 14 semiconductors, r²SCAN in VASP differed by 0.024 eV (2%) on average, and at most by 0.18 eV (43%), for Cu in InP. That leaves out five in which VASP ended in another spin state, and those in which it gave no value. In 58 tests of r²SCAN, PBEsol and RPBE on small cells, these settings gave forces within 0.5% of those at 600 eV with the default cores.", "charge": {"at_the_core": 1, "in_the_perfect_crystal": 1}, "binding_energy_eV": {"r²SCAN": 1.24, "HSE06": 1.24, "dielectric-dependent r²SCAN hybrid": 1.27}, "agreement": "All find attraction. They span 0.03 eV, or 2% of their mean size.", "by_charge": {"+1": {"r²SCAN at the core": "1 C + 3 Si at 1.87–2.20 Å, 0.0 μB", "r²SCAN in the perfect crystal": "4 Si at 2.15 Å, 0.0 μB", "binding_eV": {"r²SCAN": 1.24, "HSE06": 1.24}}, "0": {"r²SCAN at the core": "3 Si at 2.08–2.15 Å, 1.0 μB, but not stable while the clean core is neutral, so the core itself may hold these carriers", "r²SCAN in the perfect crystal": "leaves electrons in a band"}, "−1": {"r²SCAN at the core": "3 Si at 2.08–2.15 Å, 0.0 μB, but not stable while the clean core is neutral, so the core itself may hold these carriers", "r²SCAN in the perfect crystal": "leaves electrons in a band"}, "−3": {"r²SCAN at the core": "leaves electrons in a band", "r²SCAN in the perfect crystal": "not calculated"}}, "charge_levels": {"about": "Transitions between the charges that count, in eV above the perfect crystal's valence edge, so with no shallow, hydrogen-like ones. HSE06 has only the charges that r²SCAN makes stable in or near its gap, at the core or in the crystal. The core's are given only within the window in which the clean core stays neutral, as judged by the clean array's bands and by opening a bond to trap two carriers.", "r²SCAN": {"crystal's_gap": 1.72, "in_the_perfect_crystal": "none found", "window": [0.49, 1.72], "at_the_core": "none found", "binding_eV_with_the_Fermi_level_at_the_window's_ends": [1.24, 1.24]}, "HSE06": {"crystal's_gap": 2.23, "in_the_perfect_crystal": "none found", "window": [0.53, 2.23], "at_the_core": "none found", "binding_eV_with_the_Fermi_level_at_the_window's_ends": [1.24, 1.24]}}, "by_place": {"about": "r²SCAN's binding at each unlike place that it relaxed, with the charge +1 there and in the perfect crystal.", "columns": ["x from the core's middle (Å)", "y", "the clean site's volume (% over the crystal's)", "nearest atoms", "binding (eV)"], "rows": [[-0.2, -0.5, -3.5, "1 C + 3 Si at 1.87–2.20 Å", 1.24], [-0.2, -0.5, -4.2, "1 C + 3 Si at 1.87–2.21 Å", 1.24], [-1.5, 2.1, 7.1, "4 Si at 2.17–2.20 Å", 0.88], [7.5, 7.2, 0.2, "4 Si at 2.14–2.15 Å", 0.03, "between the dislocations"], [0.8, -3.0, -6.5, "4 Si at 2.09–2.14 Å", -0.75]]}, "structures_in_r²SCAN": {"about": "Of the main states. Atoms are given in Å from the guest, with z along the line, and at the core y normal to {111}. The crystal's nearest neighbours are 1.89 Å apart. A Löwdin charge depends on its basis, and suits only a comparison of the two places.", "clean_core": {"period_ang": 6.16, "in_6.16_ang_of_line": {"rings_of_3_4_5_or_7_atoms": {"5": 3}, "atoms_without_their_four_usual_neighbours": {"C bonded to 1 C and 3 Si": 2}}, "shortest_and_longest_bonds_ang": {"Si–C": [1.81, 1.98], "C–C": [1.74, 1.74]}, "least_and_greatest_bond_angle_deg": [89, 128]}, "at_the_core": {"ang_from_the_core's_middle": 0.5, "side": "the extra half-plane's (compressed)", "clean_site's_Voronoi_volume_percent_over_the_crystal's": -3.5, "clean_site's_neighbours": {"C": 1, "Si": 3}, "electron's_potential_energy_at_the_clean_site_over_the_far_atoms'_eV": -0.62, "nearest_atoms": "1 C + 3 Si at 1.87–2.20 Å", "ang_off_its_site": 0.08, "host_atoms_that_moved_over_0.3_bonds": 0, "Lowdin_charge_e": 0.27, "moment_added_to_the_cell_muB": 0.0, "charge_correction_eV": 0.09, "atoms": ["P 0.00 0.00 0.00", "C -0.02 -0.03 -1.87", "Si 1.89 0.83 0.41", "Si -0.01 -2.06 0.70", "Si -1.76 0.84 1.02", "C -2.63 0.12 -0.55", "Si -1.67 0.76 -2.04", "C 0.92 -2.56 -0.85", "C 2.65 0.10 -1.11", "Si -0.02 -1.88 -2.30", "C 1.47 2.65 0.13", "Si 1.61 0.73 -2.59", "C -1.80 -2.48 0.86", "C 2.49 0.11 2.05", "Si -2.66 -1.80 -0.64", "C -1.40 2.66 1.33", "Si 2.64 -1.80 -0.97"]}, "in_the_perfect_crystal": {"nearest_atoms": "4 Si at 2.15 Å", "ang_off_its_site": 0.0, "host_atoms_that_moved_over_0.3_bonds": 0, "Lowdin_charge_e": -0.09, "moment_added_to_the_cell_muB": 0.0, "charge_correction_eV": 0.09, "atoms": ["P 0.00 0.00 0.00", "Si -1.02 0.72 -1.75", "Si -1.02 0.72 1.75", "Si 2.02 0.72 0.00", "Si 0.00 -2.15 0.00", "C 0.00 0.00 3.13", "C 0.00 0.00 -3.13", "C 0.91 -2.56 1.57", "C 2.72 0.00 -1.57", "C 2.72 0.00 1.57", "C 0.91 -2.56 -1.57", "C -1.81 -2.56 0.00", "C 1.81 2.56 0.00", "C -0.91 2.56 1.57", "C -2.72 0.00 -1.57", "C -0.91 2.56 -1.57", "C -2.72 0.00 1.57"]}}, "run_times": ["r²SCAN relaxation of the host alone in the dipole's cell, with a search for lower electronic states, in our DFT code (576 atoms): 290 s on 16 vCPUs (AMD EPYC).", "a search of a defect's sites and shapes, with the learned potential PET-MAD, 2 runs (576 atoms): 256 to 263 s each on 16 vCPUs (AMD EPYC).", "r²SCAN relaxation of the defect in the dipole's cell, with a search for lower electronic states, in our DFT code, 15 runs (576 atoms): 18 to 32 s each on one H100.", "relaxations with a learned potential, and not DFT, 7 runs (576 atoms): 6 to 13 s each on one shared H100.", "r²SCAN relaxation of the host after the guest has left, in the dipole's cell, with a search for lower electronic states, in our DFT code, 4 runs (576 atoms): 24 to 26 s each on one H100.", "HSE06 single point of the defect in the dipole's cell, with a search for lower electronic states, in our DFT code, 2 runs (576 atoms): 29 s each on one H100.", "HSE06 single point of the host alone in the dipole's cell, with a search for lower electronic states, in our DFT code (576 atoms): 27 s on one H200.", "r²SCAN relaxation of carriers that the clean core traps, in the dipole's cell, with a search for lower electronic states, in our DFT code, 2 runs (576 atoms): 24 to 25 s each on one H100.", "HSE06 single point of carriers that the clean core traps, in the dipole's cell, with a search for lower electronic states, in our DFT code (576 atoms): 36 s on one H100.", "dielectric-dependent r²SCAN hybrid single point of the defect in the dipole's cell, with a search for lower electronic states, in our DFT code (576 atoms): 39 s on one H100.", "dielectric-dependent r²SCAN hybrid single point of the host alone in the dipole's cell, with a search for lower electronic states, in our DFT code (576 atoms): 38 s on one H200.", "r²SCAN relaxation of the host alone in the perfect supercell, with a search for lower electronic states, in our DFT code (576 atoms): 245 s on 16 vCPUs (AMD EPYC).", "r²SCAN relaxation of the defect in the perfect supercell, with a search for lower electronic states, in our DFT code, 3 runs (576 atoms): 18 to 44 s each on one H100.", "HSE06 single point of the defect in the perfect supercell, with a search for lower electronic states, in our DFT code (576 atoms): 37 s on one H100.", "HSE06 single point of the host alone in the perfect supercell, with a search for lower electronic states, in our DFT code (576 atoms): 29 s on one H200.", "dielectric-dependent r²SCAN hybrid single point of the defect in the perfect supercell, with a search for lower electronic states, in our DFT code (576 atoms): 39 s on one H100.", "dielectric-dependent r²SCAN hybrid single point of the host alone in the perfect supercell, with a search for lower electronic states, in our DFT code (576 atoms): 36 s on one H200."]}